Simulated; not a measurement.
{"formula": "Mn3O4", "space_group": "I4_1/amd", "property": "the electronic and static permittivities, Born charges and optical vibrations at Γ", "method": {"name": "the dielectric response, starting from the crystal as relaxed in revPBE", "program": "our DFT code", "run_in": "revPBE", "as_run": ["Our DFT code calculated the response to a field and the vibrations at Γ by perturbation theory in revPBE, for the relaxed crystal, in its magnetic order and averaged over that order's domains."], "by_quantity": ["birefringence: revPBE, of the electrons alone, at long wavelengths; in size", "refractive index: revPBE, of the electrons alone, at long wavelengths"], "in_general": "Perturbation theory gives the electronic permittivity and, except in most magnets, the Born charges. Where it can't take the ground state's functional, another stands in. Harmonic vibrations give the ions' part. Against measurements, r²SCAN's electronic permittivity was typically 5% off (HSE06's 2%), at worst 31% high or 66% low, and the top frequency 3%. Across 120 crystals, r²SCAN's static permittivity was typically 4% off below 20, and 21% above. Our DFT code gives the electrons' response and force constants. A repeat uses VASP. Our own scripts take slopes where runs give only forces or Berry phases, impose symmetry and sum rules, find the modes, and apply Gonze and Lee's formulas.", "caveats": ["In our tests r²SCAN's ε∞ was 7% above measurement in GaAs, but 29% in Cu₂O, whose band edge has d states."]}, "notes": ["Our DFT code calculated the response to a field and the vibrations at Γ by perturbation theory in revPBE, for the relaxed crystal, in its magnetic order and averaged over that order's domains."], "caution": "Some of these results are doubtful; see the notes after them.", "values": {"electronic_permittivity": 7.72, "static_permittivity": 15.9, "refractive_index": 2.779, "birefringence": 0.411, "lowest_optical_vibration_at_Γ_in_cm⁻¹": 108, "highest_vibration_at_Γ_without_the_longitudinal_shift_in_cm⁻¹": 575, "highest_vibration_at_Γ_with_the_longitudinal_shift_in_cm⁻¹": 613}, "structure": {"origin_choice": 2, "cell": {"a": 5.787, "c": 9.773}, "sites": [["Mn", "4a", 0, 0.75, 0.125], ["Mn", "8d", 0, 0, 0.5], ["O", "16h", 0, 0.0267, 0.2539]], "relaxed_in": "revPBE", "starting_structure": "a measured one from the Crystallography Open Database"}, "notes_on_the_results": {"notes": ["Electronic permittivity ε∞, with the ions held: 8.47 in the plane of a and b and 6.24 along c, with a mean of 7.72. Well below the gap and above the vibrations, the mean gives a refractive index of 2.779, and the birefringence is 0.411, with the lower index for a field along c. In revPBE, whose gaps are usually too narrow, the least direct gap is only 1.01 eV, so the index and the figures that follow from it may be too large. In our tests r²SCAN's ε∞ was 7% above measurement in GaAs, but 29% in Cu₂O, whose band edge has d states.", "Born charges in e, as means over directions: Mn1 +2.31, Mn2 +3.08 (principal values +2.08, +2.23 and +4.92), O −2.12 (principal values −2.67, −2.15 and −1.53).", "Static permittivity, with the ions free and the cell held: 15.5 in the plane of a and b and 16.5 along c, with a mean of 15.9. Of the 8.13 that the ions add to the mean, 2.98 comes from the vibration at 447 cm⁻¹ (kinetic energy 67% O and 33% Mn), 2.23 from that at 237 cm⁻¹ (66% O and 34% Mn) and 0.90 from that at 152 cm⁻¹ (91% Mn). The lowest vibration that adds 0.1 or more is at 108 cm⁻¹ (86% Mn and 14% O), and adds 0.13. The polar vibrations' mean frequency, weighted by what each adds and taken over inverse squares, is 247 cm⁻¹.", "Optical vibrations at Γ, without the longitudinal shift, run from 108 to 575 cm⁻¹, and number 39. The lowest one's kinetic energy is 86% Mn and 14% O, and the highest one's 85% O and 15% Mn. With the field that a long polar wave brings, the highest frequency in any direction is 613 cm⁻¹, and that vibration's kinetic energy is 70% O and 30% Mn."], "on_the_method": {"caveats": ["In revPBE, whose gaps are usually too narrow, the least direct gap is only 1.01 eV, so the index and the figures that follow from it may be too large."]}}, "run_times": {"this_calculation": ["Our DFT code, revPBE DFPT Γ-point phonons, permittivity and Born charges with their ground state (14 atoms, 128 k-points, 128-point k-mesh for the field's response in a reduced basis, spin-polarised): 6.6 min on 16 vCPUs (AMD EPYC)."]}}